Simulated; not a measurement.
{"formula": "Ba3Ti2O7", "space_group": "Fmm2", "property": "point defect", "of": {"defect": "Cl on O's site", "site": ["O", "8c", 0, 0.1861, 0.5142]}, "method": {"name": "DD-RSH-CAM supercell at one k-point, with the atoms held where r²SCAN left them after a search in PBEsol, and corrected for its size", "program": "VASP 6.6.1, with our DFT code for the band gap and the permittivities, and pydefect 0.10.1 for the correction", "known_error": "Seventeen donors' levels were 0.19 eV from measured ones on average, but the six deeper than 0.1 eV were 0.4 off and the worst 1.7."}, "notes": ["Charges from +1 to −1 were calculated, in a supercell of 108 atoms whose images lie 12.1 Å apart. There, at one mean-value k-point, away from Γ, VASP relaxed nine defect structures with PBEsol, and then, with r²SCAN, the best at each charge that the defect held. A relaxation stops, often at its first step in the second functional, once it is predicted to gain under 4 meV more in the first or 8 meV in the second, and that gain is counted. One that runs out of steps may have up to 50 meV left. The size correction (after Kumagai and Oba) uses a static permittivity of 27 to 50 by axis. Of three sites it is on the one that is lowest at a charge of +1, by 0.83 and 1.46 eV in PBEsol. Its other charges were started only there, and on another site its levels may differ.", "Only the nearest neighbours are listed, so longer bonds may be left out.", "The remaining notes are on the crystal's structure and ground state.", "The gap in r²SCAN is typically 20 to 30% too narrow, by our tests."], "caution": "Some of these results are doubtful; see the notes after them.", "values": {"host_band_gap_eV": 5.03, "stable_charges": [1, 0], "transition_levels": [{"charges": "+1/0", "above_valence_band_eV": null, "below_conduction_band_eV": null}]}, "structure": {"cell": {"a": 5.697, "b": 21.234, "c": 5.714}, "sites": [["Ba", "4a", 0, 0, 0], ["Ba", "8c", 0, 0.1835, 0.0014], ["Ti", "8c", 0, 0.095, 0.4882], ["O", "4a", 0, 0, 0.5147], ["O", "8c", 0, 0.1861, 0.5142], ["O", "16e", 0.245, 0.0945, 0.2659]], "relaxed_in": "r²SCAN", "starting_structure": "a calculated one from the Materials Project"}, "ground_state": {"method": "r²SCAN", "program": "our DFT code", "energy_above_hull_meV_per_atom": 5, "magnetic_order": "none"}, "notes_on_the_results": {"notes": ["VASP then ran DD-RSH-CAM on two of the defect's structures and on the perfect cell, with the atoms held. Those are the states that were stable in r²SCAN or might become so, and the hybrid hasn't tested any other charge. The valence-band top is the perfect cell's highest level, moved by r²SCAN's step from its k-point to the true top, and the gap of 5.0 eV is DD-RSH-CAM's by our DFT code. DD-RSH-CAM's share of exact exchange falls from 100% at short range to 20% at long range, which is the inverse of the crystal's electronic permittivity, and is half way between at 0.3 Å. Where a band edge is made of d levels whose shell isn't full, DD-RSH-CAM's gap can be far too wide: by 1 to 3 eV in the monoxides from MnO to NiO (Liu et al., 2020, J. Phys.: Condens. Matter 32, 015502). In our tests it is 0.7 eV too wide in TiO₂, whose shell is empty, and in LiCoO₂, whose cobalt has no moment, it is 6.5 eV where HSE06 gives 4.2.", "A carrier that is widely spread in r²SCAN isn't shown to be localised in the hybrid. In so small a cell its exchange with itself and the size correction then make its level too deep, so that isn't settled.", "As the Fermi level rises through the gap, the defect's charge goes from +1 to 0. (+1/0) isn't settled, and came out 4.46 eV above the valence-band top and 0.57 eV below the conduction-band bottom. No negative state was found to be stable in the gap.", "Counting from the valence-band top, the study from r²SCAN's energies, in HSE06's gap of 3.9 eV, has (+1/0) shallow, about 0.015 eV from the conduction-band bottom by a hydrogen-like model.", "At a charge of +1, it has 1 Ti at 2.52 Å, 5 Ba at 2.75 to 3.04 Å and 4 O at 3.00 to 3.02 Å, where O had 1 Ti at 1.94 Å, 5 Ba at 2.77 to 2.93 Å and 4 O at 2.78 to 2.82 Å, and lies 0.3 Å off the site. At a charge of 0, with one unpaired electron, it has 1 Ti at 2.53 Å, 5 Ba at 2.76 to 3.02 Å and 4 O at 2.99 to 3.02 Å, where O had 1 Ti at 1.94 Å, 5 Ba at 2.77 to 2.93 Å and 4 O at 2.78 to 2.82 Å, and lies 0.3 Å off the site.", "At a charge of −1 the extra electrons spread widely from each of the search's usual starting structures that settled in PBEsol, whose conduction band lies too low. So three distorted starting structures were relaxed again at a k-point where that band lies 0.39 eV higher. None gave a settled structure with those electrons localised in the gap. A DX centre isn't ruled out."]}, "run_times": {"this_property": ["Our DFT code, r²SCAN DFPT permittivity and Born charges with their ground state (12 atoms, 96 k-points, further k-points of its own for the field's response): 16 s on 16 vCPUs (AMD EPYC).", "Our DFT code, RPA@r²SCAN dielectric matrix at one q-point with its ground state (12 atoms, 9 k-points, 721 empty bands, 150 eV screening cutoff): 28 s on 16 vCPUs (AMD EPYC).", "Our DFT code, DD-RSH-CAM single point (12 atoms, 64 k-points): 22 min on 16 vCPUs (AMD EPYC).", "Our DFT code, DD-RSH-CAM's screened stand-in single point with band energies (12 atoms, 64 k-points, bands at 2 k-points): 22 min on 16 vCPUs (AMD EPYC).", "Our DFT code, r²SCAN single point (12 atoms, 64 k-points): 15 s on 4 vCPUs (Intel Xeon Platinum 8375C).", "Our DFT code, HSE06 single point with band energies (12 atoms, 64 k-points, bands at 2 k-points): 19 min on 16 vCPUs (AMD EPYC).", "Our DFT code, r²SCAN single point with band energies (12 atoms, 135 k-points, bands at 4 k-points): 16 s on 4 vCPUs (AMD EPYC).", "Our DFT code, r²SCAN DFPT Γ-point phonons, permittivity and Born charges with their ground state (12 atoms, 96 k-points, further k-points of its own for the field's response): 36 s on 16 vCPUs (AMD EPYC).", "pydefect, finite-size charge corrections, 10 runs: 2 to 3 s each on 4 vCPUs, summing to 22 s.", "Its runs, timed or not, include those on the perfect crystal, and the semilocal search for the defect's structures."]}}